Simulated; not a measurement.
{"formula": "P4N3Cl11", "space_group": "R3", "property": "electric field gradients and quadrupole couplings", "method": {"name": "r²SCAN+rVV10", "program": "dft", "known_error": "In our tests on 74 crystals, 83 quadrupole couplings of various elements lay typically 10% from the measured ones, and within 25% four times in five, though small ones can be far off."}, "notes": ["The gradients are for atoms at rest. Vzz is the tensor's principal value of largest size. A coupling is the size of eQVzz/h, for the isotope's tabulated quadrupole moment Q (Stone, IAEA, INDC(NDS)-0833, 2021). A site's number counts its element's sites in the structure's order.", "The remaining notes are on the crystal's structure and ground state.", "In a crystal of molecules, the gap in r²SCAN+rVV10 was typically 35 to 45% narrower than by G₀W₀ in our tests."], "structure": {"cell": {"a": 10.598, "c": 14.17}, "sites": [["P", "3a", 0, 0, 0], ["P", "9b", 0.021, 0.5441, 0.6849], ["N", "9b", 0.0536, 0.1616, 0.0362], ["Cl", "3a", 0, 0, 0.6249], ["Cl", "3a", 0, 0, 0.857], ["Cl", "9b", 0.0169, 0.729, 0.6714], ["Cl", "9b", 0.1751, 0.4106, 0.9012], ["Cl", "9b", 0.2153, 0.4466, 0.123]], "relaxed_in": "r²SCAN+rVV10", "starting_structure": "a measured one from the Crystallography Open Database"}, "values": {"sites": {"P1": {"Vzz_1e21_V_per_m2": 4.82, "asymmetry": 0.0}, "P2": {"Vzz_1e21_V_per_m2": -5.91, "asymmetry": 0.15}, "N": {"Vzz_1e21_V_per_m2": 6.06, "asymmetry": 0.43, "isotope": "14N", "quadrupole_coupling_size_MHz": 2.99, "highest_NQR_line_MHz": 2.56}, "Cl1": {"Vzz_1e21_V_per_m2": -0.23, "asymmetry": 0.0, "Vzz_axis": "along c (towards a neighbouring Cl)", "isotope": "35Cl", "quadrupole_coupling_size_MHz": 0.461, "highest_NQR_line_MHz": 0.23}, "Cl2": {"Vzz_1e21_V_per_m2": 26.9, "asymmetry": 0.0, "Vzz_axis": "along c (towards a neighbouring P)", "isotope": "35Cl", "quadrupole_coupling_size_MHz": 53.2, "highest_NQR_line_MHz": 26.6}, "Cl3": {"Vzz_1e21_V_per_m2": 30.7, "asymmetry": 0.05, "Vzz_axis": "towards a neighbouring P", "isotope": "35Cl", "quadrupole_coupling_size_MHz": 60.6, "highest_NQR_line_MHz": 30.3}, "Cl4": {"Vzz_1e21_V_per_m2": 29.3, "asymmetry": 0.04, "Vzz_axis": "towards a neighbouring P", "isotope": "35Cl", "quadrupole_coupling_size_MHz": 57.9, "highest_NQR_line_MHz": 29.0}, "Cl5": {"Vzz_1e21_V_per_m2": 31.1, "asymmetry": 0.04, "Vzz_axis": "towards a neighbouring P", "isotope": "35Cl", "quadrupole_coupling_size_MHz": 61.3, "highest_NQR_line_MHz": 30.7}}}, "ground_state": {"method": "r²SCAN+rVV10", "program": "dft", "energy_above_hull_meV_per_atom": 18, "magnetic_order": "none"}, "notes_on_the_results": {"notes": ["By Löwdin's projections, Cl3's p orbital along the axis of Vzz holds 1.37 electrons, and the two across it 1.90 each on average; Cl4's p orbital along the axis of Vzz holds 1.40 electrons, and the two across it 1.92 each on average; Cl5's p orbital along the axis of Vzz holds 1.36 electrons, and the two across it 1.91 each on average. These counts move charge from anions to cations, so they compare only between sites with like neighbours, and to about 0.03 electron. In our tests such counts followed large changes of a gradient, but not always those of about 10%."]}, "run_times": {"this_property": ["r²SCAN+rVV10 single point with electric field gradients (18 atoms, 108 k-points): 13 s on 16 vCPUs (Intel Xeon).", "r²SCAN+rVV10 single point (18 atoms, 108 k-points): 32 s on 16 vCPUs (Intel Xeon).", "Together these used 12 vCPU-minutes."]}}